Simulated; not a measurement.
{"formula": "BaZr2F10", "space_group": "C2/c", "property": "point defect", "of": {"defect": "interstitial H"}, "method": {"name": "r²SCAN supercell at one k-point, searched from several starting structures in PBEsol, corrected for its size, and set against HSE06's band edges", "program": "VASP 6.6.1, with our DFT code for the band edges and the permittivity, and pydefect 0.10.1 for the correction", "known_error": "Hydrogen's levels were 0.07 eV from measured ones on average in eight semiconductors, though in wide gaps it came out deep where a shallow state is also seen; formation energies were 0.5 eV off for Schottky and Frenkel pairs, nearly all in halides, and a like calculation of neutral oxygen vacancies was 0.8 eV off."}, "notes": ["Charges from +1 to −1 were calculated, in a supercell of 78 atoms whose images lie 11.5 Å apart. There, at one mean-value k-point, away from Γ, VASP relaxed eleven defect structures with PBEsol, and then, with r²SCAN, the best at each charge that the defect held. A relaxation stops, often at its first step in the second functional, once it is predicted to gain under 4 meV more in the first or 8 meV in the second, and that gain is counted. One that runs out of steps may have up to 50 meV left. The size correction (after Kumagai and Oba) uses a static permittivity of 7.5 to 8.8 by axis.", "Only its likeliest places were calculated, so a lower one may have been missed. Only the nearest neighbours are listed, so longer bonds may be left out. HSE06 often makes so wide a gap too narrow, by a few tenths of an eV or, in the widest, by over 2 eV, so levels may lie further from one edge or both than is given, and one just inside the true gap may be missed. The edges' error also passes into the formation energies of charged states, and of those with a shallow or localised carrier.", "The remaining notes are on the crystal's structure and ground state.", "The gap of a halide in r²SCAN is typically 25 to 35% too narrow, by our tests."], "structure": {"cell": {"a": 6.074, "b": 15.644, "c": 8.779, "beta": 106.65}, "sites": [["Ba", "4e", 0, 0.0699, 0.25], ["Zr", "8f", 0.1874, 0.3447, 0.0972], ["F", "4e", 0, 0.2988, 0.25], ["F", "4e", 0, 0.7987, 0.25], ["F", "8f", 0.1121, 0.3602, 0.5636], ["F", "8f", 0.1487, 0.2068, 0.0701], ["F", "8f", 0.194, 0.0552, 1.0001], ["F", "8f", 0.2412, 0.4328, 0.2663]], "relaxed_in": "r²SCAN", "starting_structure": "a measured one from the Crystallography Open Database"}, "values": {"host_band_gap_eV": 8.29, "stable_charges": [1, -1], "transition_levels": [{"charges": "+1/-1", "above_valence_band_eV": 6.0, "below_conduction_band_eV": 2.29}], "formation_energy_with_fermi_level_at_valence_band_top_eV": {"+1": -3.81, "-1": 8.19}, "formation_energy_with_fermi_level_in_mid_gap_eV": 0.34, "growth_for_these_energies": {"favours_the_defect": "most", "chemical_potentials_from_elements_at_0_K_eV": {"H": -0.71}, "in_equilibrium_with": ["H₂ gas at 1000 K and 1 bar"]}}, "ground_state": {"method": "r²SCAN", "program": "our DFT code", "energy_above_hull_meV_per_atom": 14, "magnetic_order": "none"}, "notes_on_the_results": {"notes": ["Aligned by the mean electrostatic potential, HSE06's valence-band top lies 1.04 eV below r²SCAN's, and its conduction-band bottom 0.49 eV above r²SCAN's, whose gap is 6.77 eV with the supercell's settings. Unless it is said below, a deep level stays put while those edges move, so its depth changes by that edge's shift.", "The level (+1/−1) takes more than one electron at once (negative U), and there the charge 0 lies 1.44 eV higher.", "At a charge of +1, it has 2 F at 1.06 to 1.26 Å, and one F atom has moved 0.7 Å towards it. At a charge of −1, it has 2 Zr at 2.04 to 2.06 Å, 3 F at 2.16 to 2.35 Å and 1 Ba at 2.86 Å, and one F atom has moved 1.0 Å away from it.", "With the Fermi level at the valence-band top, the formation energy is 3.64 eV at a charge of 0. By these runs that charge is never stable.", "H₂ is taken as no richer than at 1000 K and 1 bar, and all else is at 0 K. Steam and hydrogen's other gaseous compounds are counted only as solids at 0 K, so in a crystal that hydrogen reduces easily the true formation energy is higher. With the Fermi level less than 3.81 eV above the valence-band top, or less than 0.10 eV below the conduction-band bottom, its energy is below zero, so it would form until it had pushed the Fermi level back."]}, "run_times": {"this_property": ["Our DFT code, r²SCAN single point (26 atoms, 24 k-points): 19 s on 4 vCPUs (AMD EPYC).", "Our DFT code, HSE06 single point with band energies (26 atoms, 12 k-points, bands at 2 k-points): 95 s on 16 vCPUs (AMD EPYC).", "Our DFT code, r²SCAN single point with band energies (26 atoms, 60 k-points, bands at 4 k-points): 10 s on 16 vCPUs (AMD EPYC).", "Our DFT code, r²SCAN DFPT Γ-point phonons, permittivity and Born charges with their ground state (26 atoms, 24 k-points, further k-points of its own for the field's response): 78 s on 16 vCPUs (AMD EPYC).", "pydefect, finite-size charge corrections, 11 runs: 2 s each on 4 vCPUs, summing to 22 s.", "Its runs, timed or not, include those on the perfect crystal, and any on an element, but not those behind its hull of competing phases."]}}